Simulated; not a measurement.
{"film": "amorphous In–Ga oxide (In:Ga = 1:1)", "defect": "one added H", "method": "Plane-wave PAW DFT in VASP 6.6.1, with the potentials In_d, Ga_d_GW, Zn, O and H, at 450 eV, in a periodic amorphous cell of about 72 metal atoms, made self-consistent at the one k-point (¼, ¼, ¼). Each run begins with a rough one in PBEsol, which in a charged cell gives a BRMIX warning, as it starts from neutral atoms. Every run is a single point at a structure that r²SCAN relaxed in our DFT code, in a cell that a learned potential had quenched. A defect's structure is a minimum from a search about one site. It needn't be the lowest there, nor its charge the stable one. The cell has one defect for about 100 O, and a uniform background cancels any charge. Its O are matched to the perfect film's by the least movement, which also names any vacant site, and a distance from the defect is from the nearest of that site and its H. r²SCAN and LAK are meta-GGAs, and HSE06 is a screened hybrid. A quadrupole coupling, as NMR sees it, is C_Q = eQV_zz/h, where V_zz is the largest principal value in size of the electric field gradient at the nucleus, with the atoms at rest and no spin. η is that tensor's asymmetry, from 0 to 1, and near 1 the sign of C_Q means little. Q is 2.85783 for ²H, −25.58 for ¹⁷O, 772 for ¹¹⁵In, 107 for ⁷¹Ga and 122 for ⁶⁷Zn, in mb (Pyykkö, Mol. Phys. 116, 1328, 2018), the last good to 8%. The cores are frozen, so their polarisation is left out. The atoms described are any H, any hydroxyl's O, the nearest metal to any H on metal and, where electrons are trapped, the nearby metal or pair of metals whose spheres gain most s electrons in r²SCAN. Beside an H, those must also match the metals that hold the electrons in our DFT code. If that leaves no O or no metal, the most changed one is added, which is that within 4 Å whose 1s level the defect moves most, up or down. In, Ga and Zn count as bonded to O within 2.65, 2.35 and 2.5 Å, and to H within 2.45, 2.2 and 2.25, and H to O within 1.3.", "film's_making": "The film is modelled by 8 cubic, periodic and stoichiometric cells of 180 atoms, with no surface and no hydrogen of their own. A learned potential cooled each from a melt, at 10 K/ps from 1,900 to 700 K, at no pressure. r²SCAN relaxed the cells to zero pressure, though a cube keeps a shear stress of about 1 GPa, and aged them: it put a vacancy (neutral, and +2) or a proton at each O, or a hydride beside each metal atom, relaxed, undid that and relaxed again, and kept any form that was over 0.04 eV lower with no O–O or metal–metal bond. A wider search can still find lower ones. A sputtered or ALD film isn't made so, and its structure may differ.", "known_errors": "Against PySCF's r²SCAN with all electrons in 11 small molecules, the gradients at In, Ga and Zn were on average 10 to 12% too small with the usual potentials, and 2 to 4% with semicore ones, which free the next s and p shells. With either they were about 4% too small at O, and 3% too large at H. In four cells of amorphous InGaZnO₄, semicore potentials raised In's by 10%, Ga's by 9% and Zn's by 4%. No value here is corrected for that. In five defects' cells with the usual potentials, a cutoff of 600 eV or four k-points moved an element's in r²SCAN by under 1% on average. No larger cell was tried, and no second code has repeated a film.", "lab_check": "Against seven measured couplings of Zn, Ga and O in crystalline oxides and hydroxides, r²SCAN's median miss was 20%, which misses our bar of 15%, LAK's 20% and HSE06's 18%. r²SCAN's were 20 to 26% too small at three Ga, 43% at the one Zn, and up to 17% too large at three O. With semicore potentials, which we tried afterwards, its median miss was 18%. We found none at In or H, or in a film.", "series": "Quadrupole couplings: added H atoms in amorphous In–Ga oxide (In:Ga = 1:1)", "cell": {"name": "cell 5, site 135", "atoms_with_no_defect": "In36 Ga36 O108", "side_Å": 13.21, "film's_density_g/cm³": 6.02}, "charge": "−1", "hydrogen_is": "a hydroxyl", "atoms_within_4_Å_of_the_defect_or_described_below,_by_their_numbers_in_this_cell,_xyz_in_Å": "H 180: 0.00 0.00 0.00; O 145: 0.20 0.99 -0.15; O 164: -0.45 -1.44 -0.29; Ga 61: 0.11 -1.35 -2.07; In 17: 2.33 0.78 -0.62; O 156: 2.33 -0.72 0.81; In 9: -1.73 1.57 -1.33; In 5: -0.22 2.19 1.58; In 30: -2.59 -0.90 -0.41; O 117: 1.70 -0.46 -2.25; O 170: -0.39 -1.18 2.58; Ga 70: 1.42 -0.79 2.41; Ga 41: -0.68 -2.72 1.26; O 135: -0.97 -0.03 -2.93; O 154: 1.27 1.11 2.62; O 169: -2.03 2.55 0.57; O 165: -0.28 2.86 -2.18; O 151: -2.58 -2.34 1.10; O 176: 1.26 -2.99 1.70; O 85: 3.08 2.38 0.47", "about_this_form": ["In r²SCAN this form's highest filled level lies over the conduction edge or within 0.3 eV of it, so in a larger cell the band may take its electrons.", "Its H is bonded as at charge +1, and metals nearby trap the two further electrons. Except in Ga-rich films with no In, such forms nearly always lie over their site's form at +1 in HSE06, even with the Fermi level at the conduction edge.", "The film doesn't go back once this defect is undone, so its changes include a lasting rearrangement."], "nuclei": [{"nucleus": "²H of atom 180", "is": "a hydroxyl's H", "neighbours_(and_how_many_O_each_metal_has)": "nearest O at 1.020 and 1.54 Å; its O has In at 2.14 Å (5 O), In at 2.19 Å (5 O), In at 2.34 Å (5 O)", "C_Q_MHz": {"r²SCAN": 0.146, "LAK": 0.14, "HSE06": 0.146}, "η": {"r²SCAN": 0.05, "LAK": 0.05, "HSE06": 0.06}}, {"nucleus": "¹⁷O of atom 145", "is": "a hydroxyl's O", "neighbours_(and_how_many_O_each_metal_has)": "In at 2.14 Å (5 O), In at 2.19 Å (5 O), In at 2.34 Å (5 O); H at 1.020 Å", "from_the_defect_Å": 1.02, "in_the_perfect_film": "In at 2.09 Å (5 O), In at 2.10 Å (6 O), In at 2.16 Å (5 O)", "moved_from_there_Å": 0.86, "in_the_perfect_film_in_r²SCAN": {"C_Q_MHz": 4.68, "η": 0.84}, "C_Q_MHz": {"r²SCAN": -3.15, "LAK": -3.53, "HSE06": 3.1}, "η": {"r²SCAN": 0.94, "LAK": 0.8, "HSE06": 1.0}}, {"nucleus": "¹¹⁵In of atom 9", "is": "a metal with a share of the trapped electrons", "neighbours": "O at 2.12, 2.16, 2.19, 2.34 and 2.38 Å; nearest metal In at 2.77 Å", "from_the_defect_Å": 2.69, "in_the_perfect_film": "O at 2.10, 2.12, 2.13, 2.19, 2.22 and 2.45 Å; nearest metal Ga at 3.02 Å", "moved_from_there_Å": 0.45, "s_electrons_gained_in_r²SCAN": 0.12, "in_the_perfect_film_in_r²SCAN": {"C_Q_MHz": -201, "η": 0.97}, "C_Q_MHz": {"r²SCAN": -250, "LAK": -267, "HSE06": -268}, "η": {"r²SCAN": 0.46, "LAK": 0.43, "HSE06": 0.46}}, {"nucleus": "¹¹⁵In of atom 30", "is": "a metal with a share of the trapped electrons", "neighbours": "O at 2.08, 2.10, 2.15 and 2.20 Å; nearest metal In at 2.77 Å", "from_the_defect_Å": 2.77, "in_the_perfect_film": "O at 2.05, 2.09, 2.11, 2.15 and 2.21 Å; nearest metal Ga at 3.04 Å", "moved_from_there_Å": 0.23, "s_electrons_gained_in_r²SCAN": 0.09, "in_the_perfect_film_in_r²SCAN": {"C_Q_MHz": 281, "η": 0.7}, "C_Q_MHz": {"r²SCAN": -259, "LAK": -271, "HSE06": -277}, "η": {"r²SCAN": 0.83, "LAK": 0.79, "HSE06": 0.83}}], "other_atoms_within_4_Å": {"columns": "the atom (and its neighbours), its distance from the defect in Å, C_Q in MHz in the perfect film in r²SCAN, the same here in r²SCAN, LAK and HSE06, and η here in r²SCAN", "rows": ["O 164 (InGa2) 1.54 5.02 -3.33 -3.20 -3.53 0.94", "Ga 61 (4 O) 2.47 -11.9 -15.5 -15.4 -15.9 0.40", "In 17 (5 O) 2.54 226 201 197 214 0.46", "O 156 (In2Ga) 2.57 5.10 5.00 4.62 5.28 0.15", "In 5 (5 O) 2.71 -183 178 175 187 0.24", "O 117 (In2Ga, was In3Ga) 2.86 -2.95 -3.38 -3.23 -3.47 0.74", "O 170 (Ga3) 2.87 5.21 5.24 4.87 5.47 0.48", "Ga 70 (5 O) 2.91 -16.8 -15.9 -15.9 -16.5 0.58", "Ga 41 (6 O) 3.08 13.1 -12.6 -12.7 -13.0 0.43", "O 135 (In3Ga) 3.09 2.62 3.45 3.37 3.75 0.39", "O 154 (In2Ga) 3.12 5.97 5.26 4.95 5.46 0.45", "O 169 (In2Ga) 3.31 5.40 5.44 5.07 5.64 0.47", "O 165 (In3Ga, was InGa2) 3.60 3.89 -2.81 -2.64 -2.94 0.36", "O 151 (In2Ga) 3.65 2.50 3.03 2.79 3.12 0.51", "O 176 (InGa3) 3.67 3.49 3.74 3.58 3.88 0.12", "O 85 (In3) 3.92 6.52 6.89 6.46 7.12 0.08"]}, "run_times": ["r²SCAN ground state, with core levels and field gradients, in VASP, 2 runs (180 to 181 atoms): 719 to 792 s each on 16 vCPUs (AMD EPYC, Intel Xeon).", "LAK ground state, with core levels and field gradients, in VASP (181 atoms): 950 s on 16 vCPUs (AMD EPYC).", "HSE06 ground state, with core levels and field gradients, in VASP (181 atoms): 3,084 s on 16 vCPUs (AMD EPYC)."]}